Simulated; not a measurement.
{"formula": "GdCoC", "space_group": "P4_2/mmc", "property": "surface energy and work function", "of": {"face": "(1 0 1)", "terminations": ["Co, with Gd at 0.81 Å beneath it as cut", "Gd, with CoC2 at 0.81 Å beneath it as cut"]}, "method": {"name": "r²SCAN on a slab", "program": "dft", "known_error": "In our r²SCAN tests on four faces of Fe and Ni, work functions were 0.25 to 1.0 eV too low, and Fe's mean surface energy matched measurement; other magnets' are untested."}, "notes": ["The slab was started in the crystal's magnetic order, and no other was tried at the face.", "The surface stress is rough: in our test on one face of a metal, it went from 0.8 to 1.9 N/m with the mesh and the thickness.", "The moments are sizes, for each element's outermost atoms, however deep those lie. Each is within a sphere whose radius is about 0.4 of its atom's shortest bond, so a change in that bond at the face changes the value by that alone.", "The slab's two sides differ, so its energy and stress are their means, and any pair of numbers is in the order of the terminations.", "The slab is bare and stoichiometric. A learned potential (PET-OMat, with Tb for Gd) chose its cut and starting positions, from which r²SCAN relaxed it, with its middle held. A reconstruction may have been missed, and no other thickness was tried.", "The remaining notes are on the crystal's structure and ground state.", "r²SCAN can give a metal moments that are too large, or that the real one lacks, and can choose the wrong order."], "values": {"mean_surface_energy_J_per_m2": 1.77, "work_function_eV": [2.91, 2.66], "mean_tensile_surface_stress_averaged_over_directions_N_per_m": 1.3, "outer_atoms_move_out_from_slab_middle_A": [{"Co": -0.5}, {"Gd": -0.17}], "moment_within_spheres_of_topmost_atoms_μB": [{"Co": 1.56, "Gd": 6.96}, {"Co": {"least": 1.21, "greatest": 1.63}, "Gd": 6.93}], "their_moment_within_spheres_in_the_crystal_μB": [{"Co": 1.28, "Gd": 6.95}, {"Co": 1.28, "Gd": 6.95}]}, "structure": {"cell": {"a": 3.643, "c": 7.082}, "sites": [["Gd", "2e", 0, 0, 0.25], ["Co", "2b", 0.5, 0.5, 0], ["C", "2c", 0, 0.5, 0]], "relaxed_in": "r²SCAN", "starting_structure": "a calculated one from the Materials Project", "slab": {"atoms": 48, "thickness_A": 13.0, "surface_cell": {"a": 7.29, "b": 8.76, "gamma": 65.4}}}, "ground_state": {"method": "r²SCAN", "program": "dft", "energy_above_hull_meV_per_atom": 0, "magnetic_order": "antiferromagnetic"}, "notes_on_the_results": {"notes": ["The cut breaks 27.6 Gd–Co (3.13 Å), 10.3 Gd–Gd (3.54 to 3.64 Å), 6.9 Gd–C (2.54 Å) and 3.4 Co–C (1.82 Å) bonds per nm², for the two new faces together.", "Another cut of this face gives 1.74 J/m²."]}, "run_times": {"this_property": ["The learned potential PET-OMat, first guess at the structure, which DFT may not use (12 atoms): 8 s on 4 vCPUs (AMD EPYC).", "The learned potential PET-OMat, screening and relaxations of candidate slabs, 3 runs (at most 96 atoms): from 87 s (1 face) to 6.2 min (12 faces) on 16 vCPUs (AMD EPYC), summing to 10 min.", "r²SCAN relaxation in a fixed cell, 4 runs (spin-polarised, cell with vacuum): from 2.4 min (36 atoms, 30 k-points, 7 steps) to 33 min (72 atoms, 15 k-points, 6 steps) on 16 vCPUs, summing to 93 min.", "r²SCAN relaxation in a fixed cell (96 atoms, 15 k-points, spin-polarised, cell with vacuum, 7 steps): 7.7 min on 32 vCPUs (AMD EPYC).", "r²SCAN single point, 5 runs (spin-polarised): from 2.4 min (36 atoms, 64 k-points, cell with vacuum) to 21 min (48 atoms, 66 k-points, cell with vacuum) on 16 vCPUs, summing to 66 min.", "r²SCAN single point (12 atoms, 1,176 k-points, spin-polarised): 4.3 min on 4 vCPUs (Intel Xeon 6975P-C).", "r²SCAN single point (96 atoms, 28 k-points, spin-polarised, cell with vacuum): 6.6 min on 32 vCPUs (AMD EPYC).", "r²SCAN single point, 3 runs (spin-polarised): from 5 s (12 atoms, 1,152 k-points) to 9 s (24 atoms, 588 k-points) on one H100 GPU, summing to 21 s.", "Together these used 53 vCPU-hours and 21 s of an H100.", "These runs were for 5 cuts of its faces together."]}}